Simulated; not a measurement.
{"step": "CH3C(O)CHCCHC* + O* → CH2C(O)CHCCHC* + OH*", "face": "Ru(0001)", "about": "Part of a network of reactions for the thermal atomic layer deposition of Ru on itself. The slab was cut from the crystal at rev-vdW-DF2's lattice (a = 2.711, c = 4.276 Å), and is 6.4 Å thick, with its lowest 50% of atoms held. In rev-vdW-DF2's tests of this slab with Cl, CO and an adatom, a finer k-mesh than the energies' moved an energy of adsorption by up to 0.01 eV (0.5%), a wider cell (where the site was the same) by 0.01 eV (0.6%), and more held layers by 0.07 eV (3.3%), where the percentages are of those energies' mean size.", "method": "Plane-wave PAW DFT in our DFT code. rev-vdW-DF2 made the structures and vibrations, from starts that learned potentials proposed, and r²SCAN+rVV10, optB88-vdW and RPBE are single points on those structures. optB88-vdW is close kin to rev-vdW-DF2, so their agreement shows little, and RPBE has no dispersion, so it binds large fragments too weakly. A star marks what is adsorbed. Each fragment is alone in its cell on a clean face, where a film that grows is crowded and rough. Energies are electronic, with no zero-point energy unless they say so. The slab is Ru64, with its lowest 32 atoms held, in a cell of 1.02 nm² by 25 Å, with a dipole correction. Its k-mesh is 2×2 shifted for structures and 3×3 shifted for energies, which are extrapolated from a Gaussian smearing of 0.2 eV. Each energy had a search for lower electronic states. rev-vdW-DF2's also tested for a magnet, and the other methods have spin only where it found one. Wavenumbers are with the slab held still, so by the reduced mass the stretch of a bond to one of its atoms is too low, by up to about half where that atom is much the lighter. Reactants and products are each at their lowest found, and apart, from runs that aren't among those timed here. Atoms count as bonded within 1.22 times the sum of their covalent radii plus 0.1 Å, and hollows of different stacking aren't told apart.", "search": "The learned potential PET-MAD began 18 scans and 40 guesses with the bonds half made, and refined the lowest, which it also tried at 24 other places. Another learned potential climbed from 32 copies of the lowest tops. DFT tried 2 of the lowest paths, and a lower one may exist. Moves between sites and conformers are taken to be faster than the step. One calculator jumped between all these structures, which is the likely cause of any warning on its trajectory's energy.", "known_errors": ["Against 15 barriers of small molecules on Ru, Rh, Ir and NiAl, derived from measurements (three are those of functionals that match molecular beams, one of them RPBE), the mean absolute error was 0.41 eV (46% of the mean size) in rev-vdW-DF2, 0.50 (55%) in r²SCAN+rVV10, 0.35 (39%) in optB88-vdW and 0.16 (18%) in RPBE. On average rev-vdW-DF2 put the 7 from the gas 0.56 eV (77%) too low, the 5 splittings on the surface 0.29 eV (31%) too low and the 3 recombinations 0.28 eV (22%) too high. In rev-vdW-DF2, 29 differences between them of over 0.2 eV (0.87 on average) were 58% off, and 86% had the right sign. So rev-vdW-DF2 missed our pass mark (0.2 eV and 25%, with differences under 50% off and 85% right in sign). RPBE met it. Trends between faces are barely tested. No measured case had a halogen, a precursor or a large ligand, or was on Mo or a silicide.", "A random 162 steps were searched again on PET-MAD alone, about three times as hard and from another seed. In rev-vdW-DF2 its top was over 0.1 eV lower (about 14% of a typical barrier) in 24, and that much higher in 11. Only 10 of the lower ones were converged saddles that lead to the products, and those were at most 0.5 eV lower.", "As a test of the program alone, VASP made r²SCAN+rVV10 single points on the same structures for 1099 steps of smaller fragments without spin. Its barriers differed from our DFT code's by a mean 0.004 eV (0.6% of their mean size), and by at most 0.03."], "outcome": "The top is a saddle that was converged on DFT's forces, with a negative curvature along its mode. DFT relaxations from its two sides gave the structures before and after it. Those could stop at 0.05 eV/Å, so either may be a shelf and no true minimum.", "top_above_the_reactants_eV": {"rev-vdW-DF2": 1.53, "r²SCAN+rVV10": 1.69, "optB88-vdW": 1.55, "RPBE": 1.53, "range": "0.16 eV, 10% of their mean size (0.16 eV without RPBE)"}, "reaction_energy_eV": {"rev-vdW-DF2": 0.38, "r²SCAN+rVV10": 0.39, "optB88-vdW": 0.46, "RPBE": 0.57, "range": "0.19 eV, 42% of their mean size (0.08 eV without RPBE)", "signs": "agree"}, "rates": {"about": "By transition-state theory, at kT/h over the highest in free energy of the top and the two sides, with no tunnelling, diffusion or count of equivalent paths. Where two fragments meet, a constant is per site, and is to be multiplied by both coverages. The adsorbate's atoms vibrate harmonically on a rigid slab, with imaginary modes and those under 50 cm⁻¹ raised to that, which understates the entropy of what is loosely bound.", "°C": [200, 300, 400], "forward": {"rev-vdW-DF2_zero_point_change_to_the_top_eV": -0.16, "rev-vdW-DF2_prefactor_over_the_top_at_300_°C_per_s": "2.2e+12", "log10_rate_constant_per_s": {"rev-vdW-DF2": [-2.4, 0.2, 2.1], "r²SCAN+rVV10": [-4.0, -1.1, 0.9], "optB88-vdW": [-2.6, 0.1, 1.9], "RPBE": [-2.3, 0.3, 2.1], "range": [1.7, 1.4, 1.2], "range_without_RPBE": [1.6, 1.3, 1.2]}}, "backward": {"rev-vdW-DF2_zero_point_change_to_the_top_eV": -0.11, "rev-vdW-DF2_prefactor_over_the_top_at_300_°C_per_s": "6.9e+12", "log10_rate_constant_per_s": {"rev-vdW-DF2": [1.7, 3.6, 5.0], "r²SCAN+rVV10": [0.2, 2.4, 4.0], "optB88-vdW": [2.4, 4.2, 5.5], "RPBE": [3.8, 5.4, 6.5], "range": [3.6, 3.0, 2.5], "range_without_RPBE": [2.2, 1.8, 1.5]}}}, "in_rev-vdW-DF2": {"apart": {"CH3C(O)CHCCHC*": "C to 3 Ru; C to 1 Ru (×2); C to 2 Ru; O to 1 Ru", "O*": "O to 3 Ru", "CH2C(O)CHCCHC*": "C to 3 Ru (×2); C to 1 Ru (×4); O to 1 Ru", "OH*": "O to 3 Ru"}, "along_the_path": {"before": {"eV_against_the_top_on_the_structures_mesh": -1.19, "parting_C8–H9_Å": 1.1, "forming_H9–O13_Å": 2.51, "bonded": "C to 3 Ru; C to 1 Ru (×2); C to 2 Ru; O to 1 Ru; O to 3 Ru"}, "top": {"eV_against_the_top_on_the_structures_mesh": 0.0, "parting_C8–H9_Å": 1.62, "forming_H9–O13_Å": 1.12, "bonded": "C to 3 Ru (×2); C to 1 Ru (×2); O to 1 Ru; O to 3 Ru"}, "after": {"eV_against_the_top_on_the_structures_mesh": -0.09, "parting_C8–H9_Å": 2.55, "forming_H9–O13_Å": 0.98, "bonded": "C to 3 Ru (×2); C to 1 Ru (×2); O to 1 Ru; O to 3 Ru"}}, "at_the_top": {"bonds_to_the_slab_Å": {"C1–Ru(s)": [1.99, 2.04, 2.06], "C2–Ru(s)": [2.17], "C4–Ru(s)": [2.09, 2.36, 2.46], "C5–Ru(s)": [2.21], "O12–Ru(s)": [2.03], "O13–Ru(s)": [2.08, 2.19, 2.22]}, "own_bonds_Å": {"C1–C2": 1.45, "C2–C4": 1.46, "C4–C5": 1.47, "C5–C7": 1.48, "C7–C8": 1.41, "C7–O12": 1.32}, "bader_charge_e": -1.9, "bader_charges_e": {"C1": -0.49, "C2": -0.09, "C4": -0.25, "C5": -0.14, "C7": 0.66, "C8": -0.17, "O12": -1.07, "O13": -1.0}, "work_function_eV": {"clean": 5.3, "with_it": 4.92}, "d_band_centre_of_the_bonded_atoms_when_clean_eV": -1.46, "largest_move_of_a_slab_atom_Å": 0.23, "wavenumbers_cm-1": "767i 110 148 166 222 246 310 322 341 406 434 453 466 478 520 551 571 626 640 660 810 845 876 901 984 1037 1081 1104 1129 1190 1242 1271 1319 1388 1515 2981 2994 3021 3116", "structure_Å": "C1 0.00 0.00 1.29; C2 1.16 -0.36 2.08; H3 1.09 -1.09 2.90; C4 2.47 0.15 1.68; C5 3.67 -0.53 2.18; H6 3.48 -1.43 2.78; C7 4.97 0.09 2.51; C8 5.92 -0.57 3.32; H9 7.06 -1.24 2.38; H10 6.68 0.07 3.77; H11 5.59 -1.43 3.91; O12 5.27 1.29 2.04; O13 7.75 -1.61 1.58; Ru(s) 9.31 -0.89 0.23; Ru(s) -0.13 1.56 0.07; Ru(s) 1.25 -0.95 -0.01; Ru(s) 2.57 1.49 0.07; Ru(s) 3.94 -0.91 0.02; Ru(s) 5.28 1.47 0.02; Ru(s) 7.98 -3.18 0.05; Ru(s) 6.69 -0.92 -0.06"}}, "run_times": ["a search for a fragment's poses with the learned potential PET-MAD (76 atoms): 522 s on 16 vCPUs (AMD EPYC).", "a search for a step's saddles with the learned potential PET-MAD (77 atoms): 866 s on 16 vCPUs (Intel Xeon).", "rev-vdW-DF2 search for a saddle and its ends in our DFT code, with the learned potential PET-MAD choosing the steps (77 atoms): 1,253 s on 16 vCPUs (AMD EPYC).", "rev-vdW-DF2 relaxation of a slab in our DFT code (64 atoms): 29 s on 16 vCPUs (AMD EPYC).", "rev-vdW-DF2 single point on a slab in our DFT code, with a search for lower electronic states, 3 runs (64 to 77 atoms): 18 to 319 s each on 16 vCPUs (AMD EPYC).", "r²SCAN+rVV10 single point on a slab in our DFT code, with a search for lower electronic states, 2 runs (64 to 77 atoms): 115 to 215 s each on 16 vCPUs (AMD EPYC).", "optB88-vdW single point on a slab in our DFT code, with a search for lower electronic states, 2 runs (64 to 77 atoms): 35 to 157 s each on 16 vCPUs (AMD EPYC, Intel Xeon).", "RPBE single point on a slab in our DFT code, with a search for lower electronic states, 2 runs (64 to 77 atoms): 31 to 144 s each on 16 vCPUs (AMD EPYC, Intel Xeon).", "searches for saddles and their ends with a learned potential, and not DFT (77 atoms): 11 s on one shared H100.", "rev-vdW-DF2 force constants of an adsorbate by finite differences in our DFT code, 3 runs (77 atoms): 294 to 1,258 s each on 16 vCPUs (AMD EPYC, Intel Xeon)."]}